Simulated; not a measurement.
{"material": "amorphous La₀.₈Y₀.₂O₁.₅ on 4H-SiC", "family": "amorphous insulators on GaN and silicon carbide", "design": {"channel": "4H-SiC", "host": "La", "guest": "Y", "share": 0.2, "nitrogen": 0}, "what": "one periodic stack of amorphous La₀.₈Y₀.₂O₁.₅ and 4H-SiC(0001), with two interfaces", "formula": "La27Y7C120H24O63Si120", "method": "Quenched from the melt with the learned potential PET-MAD, and partly relaxed in r²SCAN with the channel's inner planes held. The barriers use this stack's line-up, HSE06 edges for the channel, and dielectric-dependent PBE0 edges for the vibrating glass. The channel is two mirrored halves, whose backs are capped with hydrogen and face each other across a gap.", "check_against_measurements": {"summary": "Barriers for holes were compared with 18 photoemission values from three groups, mostly of simple oxides on GaN. A change of insulator within one group's values was 0.63 eV off, against 1.03 eV for predicting no change, but among the metal oxides alone it was hardly better than predicting no change. Barriers for electrons failed the same check (1.6 eV off, no better than no change), and oxynitrides, the interface's own dipole and the other properties are unchecked.", "properties": {"barrier for holes": {"bar": "missed, with an error in a change of 0.63 eV, where 0.5 was allowed and predicting no change gives 1.03", "least_change_taken_as_resolved": "0.65 eV"}}, "failed": {"barrier for electrons": "an error in a change of 1.63 eV, against a bar of 0.50 and 1.60 for predicting no change"}}, "known_limit": "Against 12 measured cases on GaN and SiC, ten of this method's conduction edges were within about 0.8 eV, as often high as low. MgO's was about 3 eV too low, and that of an oxide of Al and Ti 1.5 eV too high. So a change in the barrier for electrons between insulators was no better than predicting none.", "caveats": ["By our own rule, a cell is partly crystallised if its cations' strongest Bragg peak is over half a perfect crystal's. Glassy ones have 0.15 to 0.4 of it, and some lie between.", "The hybrid's gaps of these glasses can miss those of real films by about 2 eV either way. Silica's is 9.9 eV against a measured 8.9 (Afanas'ev and Stesmans, 2000), and MgO's barriers on GaN are 2.3 eV for holes and 0.1 for electrons, against a measured 1.2 and 2.8 (Supardan and colleagues, 2019)."], "caution": "Some of these results are doubtful; see the notes after them.", "quench_ps": 13.8, "partly_crystallised": false, "strongest_bragg_peak_of_the_cations": 0.5, "barriers_ev": {"electrons": -0.144, "holes": 2.23}, "r2scan_gap_at_one_k_point_ev": 0.753, "largest_force_left_ev_angstrom": 0.402, "structure_from_learned_potential": {"lattice_angstrom": [[9.228, 5.328, 0.0], [-9.228, 5.328, 0.0], [0.0, 0.0, 46.073]], "sites_fractional": [["Si", 0.9992, 0.5041, 0.5947], ["Si", 0.163, 0.8347, 0.5957], ["Si", 0.9958, 0.0, 0.5938], ["Si", 0.1656, 0.3331, 0.5959], ["Si", 0.3318, 0.6658, 0.5957], ["Si", 0.3349, 0.1678, 0.5973], ["Si", 0.4973, 0.4989, 0.596], ["Si", 0.6663, 0.8357, 0.5942], ["Si", 0.5027, 0.0031, 0.5967], ["Si", 0.6718, 0.3369, 0.5945], ["Si", 0.8324, 0.6671, 0.5931], ["Si", 0.8315, 0.1648, 0.5947], ["C", 0.167, 0.6695, 0.5817], ["C", 0.3338, 0.0011, 0.583], ["C", 0.1681, 0.1675, 0.5822], ["C", 0.332, 0.4994, 0.5818], ["C", 0.4982, 0.8347, 0.582], ["C", 0.5005, 0.3337, 0.5825], ["C", 0.6635, 0.666, 0.5813], ["C", 0.8313, 0.0007, 0.5801], ["C", 0.6664, 0.1671, 0.5814], ["C", 0.8343, 0.502, 0.5801], ["C", 0.9992, 0.8346, 0.5807], ["C", 0.9993, 0.3345, 0.5821], ["Si", 0.1669, 0.6674, 0.5405], ["Si", 0.3335, 0.0003, 0.541], ["Si", 0.1675, 0.1672, 0.5407], ["Si", 0.3331, 0.4998, 0.5406], ["Si", 0.4993, 0.8338, 0.5406], ["Si", 0.4996, 0.3332, 0.5408], ["Si", 0.6656, 0.6662, 0.5402], ["Si", 0.8329, 0.0002, 0.5397], ["Si", 0.6663, 0.1663, 0.5403], ["Si", 0.8335, 0.5001, 0.5397], ["Si", 0.0002, 0.8336, 0.5399], ["Si", 1.0, 0.3335, 0.5406], ["C", 0.1667, 0.5, 0.5266], ["C", 0.3333, 0.8333, 0.5266], ["C", 0.1667, 1.0, 0.5266], ["C", 0.3333, 0.3333, 0.5266], ["C", 0.5, 0.6667, 0.5266], ["C", 0.5, 0.1667, 0.5266], ["C", 0.6667, 0.5, 0.5266], ["C", 0.8333, 0.8333, 0.5266], ["C", 0.6667, 1.0, 0.5266], ["C", 0.8333, 0.3333, 0.5266], ["C", 0.0, 0.6667, 0.5266], ["C", 0.0, 0.1667, 0.5266], ["Si", 0.1667, 0.5, 0.4855], ["Si", 0.3333, 0.8333, 0.4855], ["Si", 0.1667, 1.0, 0.4855], ["Si", 0.3333, 0.3333, 0.4855], ["Si", 0.5, 0.6667, 0.4855], ["Si", 0.5, 0.1667, 0.4855], ["Si", 0.6667, 0.5, 0.4855], ["Si", 0.8333, 0.8333, 0.4855], ["Si", 0.6667, 1.0, 0.4855], ["Si", 0.8333, 0.3333, 0.4855], ["Si", 0.0, 0.6667, 0.4855], ["Si", 0.0, 0.1667, 0.4855], ["C", 0.1667, 0.6667, 0.4718], ["C", 0.3333, 0.0, 0.4718], ["C", 0.1667, 0.1667, 0.4718], ["C", 0.3333, 0.5, 0.4718], ["C", 0.5, 0.8333, 0.4718], ["C", 0.5, 0.3333, 0.4718], ["C", 0.6667, 0.6667, 0.4718], ["C", 0.8333, 0.0, 0.4718], ["C", 0.6667, 0.1667, 0.4718], ["C", 0.8333, 0.5, 0.4718], ["C", 0.0, 0.8333, 0.4718], ["C", 0.0, 0.3333, 0.4718], ["Si", 0.1667, 0.6667, 0.4308], ["Si", 0.3333, 0.0, 0.4308], ["Si", 0.1667, 0.1667, 0.4308], ["Si", 0.3333, 0.5, 0.4308], ["Si", 0.5, 0.8333, 0.4308], ["Si", 0.5, 0.3333, 0.4308], ["Si", 0.6667, 0.6667, 0.4308], ["Si", 0.8333, 0.0, 0.4308], ["Si", 0.6667, 0.1667, 0.4308], ["Si", 0.8333, 0.5, 0.4308], ["Si", 0.0, 0.8333, 0.4308], ["Si", 0.0, 0.3333, 0.4308], ["C", 1.0, 0.5, 0.4173], ["C", 0.1667, 0.8333, 0.4173], ["C", 0.0, 0.0, 0.4173], ["C", 0.1667, 0.3333, 0.4173], ["C", 0.3333, 0.6667, 0.4173], ["C", 0.3333, 0.1667, 0.4173], ["C", 0.5, 0.5, 0.4173], ["C", 0.6667, 0.8333, 0.4173], ["C", 0.5, 1.0, 0.4173], ["C", 0.6667, 0.3333, 0.4173], ["C", 0.8333, 0.6667, 0.4173], ["C", 0.8333, 0.1667, 0.4173], ["Si", 1.0, 0.5, 0.3762], ["Si", 0.1667, 0.8333, 0.3762], ["Si", 0.0, 0.0, 0.3762], ["Si", 0.1667, 0.3333, 0.3762], ["Si", 0.3333, 0.6667, 0.3762], ["Si", 0.3333, 0.1667, 0.3762], ["Si", 0.5, 0.5, 0.3762], ["Si", 0.6667, 0.8333, 0.3762], ["Si", 0.5, 1.0, 0.3762], ["Si", 0.6667, 0.3333, 0.3762], ["Si", 0.8333, 0.6667, 0.3762], ["Si", 0.8333, 0.1667, 0.3762], ["C", 0.1667, 0.6667, 0.3625], ["C", 0.3333, 0.0, 0.3625], ["C", 0.1667, 0.1667, 0.3625], ["C", 0.3333, 0.5, 0.3625], ["C", 0.5, 0.8333, 0.3625], ["C", 0.5, 0.3333, 0.3625], ["C", 0.6667, 0.6667, 0.3625], ["C", 0.8333, 0.0, 0.3625], ["C", 0.6667, 0.1667, 0.3625], ["C", 0.8333, 0.5, 0.3625], ["C", 0.0, 0.8333, 0.3625], ["C", 0.0, 0.3333, 0.3625], ["H", 0.1667, 0.6667, 0.3393], ["H", 0.3333, 0.0, 0.3393], ["H", 0.1667, 0.1667, 0.3393], ["H", 0.3333, 0.5, 0.3393], ["H", 0.5, 0.8333, 0.3393], ["H", 0.5, 0.3333, 0.3393], ["H", 0.6667, 0.6667, 0.3393], ["H", 0.8333, 0.0, 0.3393], ["H", 0.6667, 0.1667, 0.3393], ["H", 0.8333, 0.5, 0.3393], ["H", 0.0, 0.8333, 0.3393], ["H", 0.0, 0.3333, 0.3393], ["Si", 0.9983, 0.498, 0.9992], ["Si", 0.1657, 0.8375, 0.9998], ["Si", 0.9981, 0.0004, 0.9985], ["Si", 0.1683, 0.3345, 0.9986], ["Si", 0.333, 0.6655, 0.998], ["Si", 0.3338, 0.1691, 0.9988], ["Si", 0.5059, 0.5028, 0.0], ["Si", 0.6643, 0.8369, 0.9999], ["Si", 0.4935, 0.9994, 0.0], ["Si", 0.6646, 0.3316, 0.0051], ["Si", 0.834, 0.6678, 0.9998], ["Si", 0.831, 0.1678, 0.9993], ["C", 0.1655, 0.667, 0.0125], ["C", 0.3308, 0.0025, 0.0141], ["C", 0.1657, 0.1671, 0.0129], ["C", 0.3355, 0.5006, 0.0129], ["C", 0.4964, 0.833, 0.0135], ["C", 0.4985, 0.3338, 0.0145], ["C", 0.6689, 0.6708, 0.0137], ["C", 0.8329, 0.0024, 0.0132], ["C", 0.6645, 0.1643, 0.0144], ["C", 0.8337, 0.501, 0.0142], ["C", 0.9983, 0.8344, 0.0136], ["C", 0.9999, 0.3331, 0.0131], ["Si", 0.1668, 0.6668, 0.0538], ["Si", 0.3325, 0.0003, 0.0545], ["Si", 0.1663, 0.1665, 0.0539], ["Si", 0.3336, 0.5002, 0.054], ["Si", 0.4988, 0.8327, 0.0543], ["Si", 0.4993, 0.3331, 0.0552], ["Si", 0.6671, 0.6678, 0.0545], ["Si", 0.8337, 0.0006, 0.0542], ["Si", 0.6663, 0.1659, 0.0552], ["Si", 0.8337, 0.5004, 0.0551], ["Si", 0.9997, 0.8338, 0.0544], ["Si", 0.0004, 0.3332, 0.0542], ["C", 0.1667, 0.5, 0.0682], ["C", 0.3333, 0.8333, 0.0682], ["C", 0.1667, 1.0, 0.0682], ["C", 0.3333, 0.3333, 0.0682], ["C", 0.5, 0.6667, 0.0682], ["C", 0.5, 0.1667, 0.0682], ["C", 0.6667, 0.5, 0.0682], ["C", 0.8333, 0.8333, 0.0682], ["C", 0.6667, 1.0, 0.0682], ["C", 0.8333, 0.3333, 0.0682], ["C", 0.0, 0.6667, 0.0682], ["C", 0.0, 0.1667, 0.0682], ["Si", 0.1667, 0.5, 0.1093], ["Si", 0.3333, 0.8333, 0.1093], ["Si", 0.1667, 1.0, 0.1093], ["Si", 0.3333, 0.3333, 0.1093], ["Si", 0.5, 0.6667, 0.1093], ["Si", 0.5, 0.1667, 0.1093], ["Si", 0.6667, 0.5, 0.1093], ["Si", 0.8333, 0.8333, 0.1093], ["Si", 0.6667, 1.0, 0.1093], ["Si", 0.8333, 0.3333, 0.1093], ["Si", 0.0, 0.6667, 0.1093], ["Si", 0.0, 0.1667, 0.1093], ["C", 0.1667, 0.6667, 0.123], ["C", 0.3333, 0.0, 0.123], ["C", 0.1667, 0.1667, 0.123], ["C", 0.3333, 0.5, 0.123], ["C", 0.5, 0.8333, 0.123], ["C", 0.5, 0.3333, 0.123], ["C", 0.6667, 0.6667, 0.123], ["C", 0.8333, 0.0, 0.123], ["C", 0.6667, 0.1667, 0.123], ["C", 0.8333, 0.5, 0.123], ["C", 0.0, 0.8333, 0.123], ["C", 0.0, 0.3333, 0.123], ["Si", 0.1667, 0.6667, 0.164], ["Si", 0.3333, 0.0, 0.164], ["Si", 0.1667, 0.1667, 0.164], ["Si", 0.3333, 0.5, 0.164], ["Si", 0.5, 0.8333, 0.164], ["Si", 0.5, 0.3333, 0.164], ["Si", 0.6667, 0.6667, 0.164], ["Si", 0.8333, 0.0, 0.164], ["Si", 0.6667, 0.1667, 0.164], ["Si", 0.8333, 0.5, 0.164], ["Si", 0.0, 0.8333, 0.164], ["Si", 0.0, 0.3333, 0.164], ["C", 1.0, 0.5, 0.1775], ["C", 0.1667, 0.8333, 0.1775], ["C", 0.0, 0.0, 0.1775], ["C", 0.1667, 0.3333, 0.1775], ["C", 0.3333, 0.6667, 0.1775], ["C", 0.3333, 0.1667, 0.1775], ["C", 0.5, 0.5, 0.1775], ["C", 0.6667, 0.8333, 0.1775], ["C", 0.5, 1.0, 0.1775], ["C", 0.6667, 0.3333, 0.1775], ["C", 0.8333, 0.6667, 0.1775], ["C", 0.8333, 0.1667, 0.1775], ["Si", 1.0, 0.5, 0.2186], ["Si", 0.1667, 0.8333, 0.2186], ["Si", 0.0, 0.0, 0.2186], ["Si", 0.1667, 0.3333, 0.2186], ["Si", 0.3333, 0.6667, 0.2186], ["Si", 0.3333, 0.1667, 0.2186], ["Si", 0.5, 0.5, 0.2186], ["Si", 0.6667, 0.8333, 0.2186], ["Si", 0.5, 1.0, 0.2186], ["Si", 0.6667, 0.3333, 0.2186], ["Si", 0.8333, 0.6667, 0.2186], ["Si", 0.8333, 0.1667, 0.2186], ["C", 0.1667, 0.6667, 0.2323], ["C", 0.3333, 0.0, 0.2323], ["C", 0.1667, 0.1667, 0.2323], ["C", 0.3333, 0.5, 0.2323], ["C", 0.5, 0.8333, 0.2323], ["C", 0.5, 0.3333, 0.2323], ["C", 0.6667, 0.6667, 0.2323], ["C", 0.8333, 0.0, 0.2323], ["C", 0.6667, 0.1667, 0.2323], ["C", 0.8333, 0.5, 0.2323], ["C", 0.0, 0.8333, 0.2323], ["C", 0.0, 0.3333, 0.2323], ["H", 0.1667, 0.6667, 0.2555], ["H", 0.3333, 0.0, 0.2555], ["H", 0.1667, 0.1667, 0.2555], ["H", 0.3333, 0.5, 0.2555], ["H", 0.5, 0.8333, 0.2555], ["H", 0.5, 0.3333, 0.2555], ["H", 0.6667, 0.6667, 0.2555], ["H", 0.8333, 0.0, 0.2555], ["H", 0.6667, 0.1667, 0.2555], ["H", 0.8333, 0.5, 0.2555], ["H", 0.0, 0.8333, 0.2555], ["H", 0.0, 0.3333, 0.2555], ["La", 0.3892, 0.8863, 0.803], ["O", 0.9828, 0.4881, 0.964], ["La", 0.0805, 0.8452, 0.8618], ["O", 0.3417, 0.181, 0.9638], ["O", 0.9958, 0.5137, 0.6302], ["O", 0.2852, 0.1074, 0.8411], ["La", 0.5024, 0.7769, 0.7322], ["O", 0.4152, 0.2798, 0.7222], ["O", 0.7572, 0.9817, 0.721], ["O", 0.6394, 0.5434, 0.8059], ["O", 0.6746, 0.2088, 0.906], ["O", 0.6446, 0.6712, 0.748], ["O", 0.6124, 0.3329, 0.8478], ["O", 0.2238, 0.7475, 0.8381], ["O", 0.6481, 0.5384, 0.9064], ["La", 0.9732, 0.3375, 0.6615], ["O", 0.4016, 0.476, 0.8626], ["O", 0.2926, 0.7883, 0.7535], ["O", 0.4894, 0.9964, 0.7], ["O", 0.3404, 0.1678, 0.6337], ["La", 0.1107, 0.0407, 0.7968], ["O", 0.1705, 0.3383, 0.9633], ["O", 0.1631, 0.332, 0.6318], ["O", 0.9954, 0.9946, 0.9631], ["O", 0.4929, 0.4979, 0.6322], ["Y", 0.6349, 0.5532, 0.8577], ["O", 0.9621, 0.259, 0.8682], ["La", 0.3945, 0.7007, 0.8672], ["O", 0.8742, 0.8356, 0.6806], ["O", 0.7688, 0.2499, 0.6923], ["La", 0.7736, 0.9986, 0.864], ["O", 0.6386, 0.758, 0.8431], ["Y", 0.2067, 0.2988, 0.738], ["O", 0.9316, 0.5001, 0.9086], ["O", 0.8334, 0.6548, 0.9646], ["O", 0.339, 0.0528, 0.7826], ["La", 0.8575, 0.5766, 0.7918], ["Y", 0.6317, 0.0005, 0.9342], ["Y", 0.6729, 0.6746, 0.6568], ["O", 0.1317, 0.2656, 0.6902], ["O", 0.5882, 0.8913, 0.7797], ["Y", 0.1776, 0.0258, 0.9337], ["O", 0.9829, 0.998, 0.6287], ["O", 0.6808, 0.503, 0.6852], ["O", 0.6688, 0.8403, 0.6295], ["O", 0.8811, 0.6155, 0.8444], ["O", 0.5644, 0.8222, 0.9015], ["O", 0.8401, 0.0363, 0.9122], ["La", 0.7848, 0.7905, 0.9294], ["O", 0.2572, 0.2854, 0.7876], ["O", 0.8269, 0.1564, 0.6304], ["La", 0.4667, 0.1109, 0.8742], ["O", 0.1527, 0.8357, 0.6317], ["O", 0.1375, 0.5835, 0.6834], ["La", 0.965, 0.6665, 0.6667], ["O", 0.9928, 0.857, 0.9048], ["La", 0.321, 0.4973, 0.6693], ["La", 0.111, 0.5775, 0.733], ["O", 0.543, 0.9848, 0.8467], ["La", 0.695, 0.9902, 0.6692], ["Y", 0.6371, 0.4735, 0.7315], ["La", 0.9941, 0.2708, 0.9264], ["La", 0.3763, 0.4666, 0.9281], ["La", 0.4743, 0.2909, 0.8024], ["O", 0.274, 0.924, 0.9005], ["La", 0.892, 0.8508, 0.7298], ["O", 0.5287, 0.5012, 0.9653], ["O", 0.3278, 0.6604, 0.6313], ["La", 0.8537, 0.3978, 0.8666], ["O", 0.6628, 0.8469, 0.9648], ["O", 0.5225, 0.7365, 0.6816], ["O", 0.006, 0.3329, 0.7478], ["O", 0.2326, 0.541, 0.9035], ["O", 0.8975, 0.6144, 0.7385], ["O", 0.2025, 0.2248, 0.9076], ["La", 0.3269, 0.8331, 0.6632], ["O", 0.4908, 0.0065, 0.9654], ["Y", 0.678, 0.7609, 0.796], ["La", 0.5565, 0.2561, 0.667], ["O", 0.3276, 0.6552, 0.9628], ["La", 0.1591, 0.678, 0.9317], ["La", 0.3174, 0.0201, 0.7315], ["La", 0.77, 0.1857, 0.7401], ["O", 0.8307, 0.6649, 0.6284], ["O", 0.3109, 0.5314, 0.7253], ["O", 0.9848, 0.0107, 0.8421], ["O", 0.8172, 0.1709, 0.9641], ["O", 0.1094, 0.0535, 0.744], ["O", 0.5115, 0.0099, 0.6331], ["La", 0.1817, 0.2587, 0.8593], ["O", 0.6784, 0.3503, 0.7676], ["O", 0.899, 0.8118, 0.7857], ["La", 0.1285, 0.0682, 0.6643], ["O", 0.161, 0.8821, 0.6931], ["La", 0.7309, 0.423, 0.9393], ["O", 0.1662, 0.8497, 0.9646], ["O", 0.6891, 0.3428, 0.6297]]}, "structure_after_r2scan": {"lattice_angstrom": [[9.228, 5.328, 0.0], [-9.228, 5.328, 0.0], [0.0, 0.0, 46.073]], "sites_fractional": [["Si", 0.0, 0.4995, 0.5947], ["Si", 0.1635, 0.833, 0.5957], ["Si", 0.997, 0.0009, 0.594], ["Si", 0.1684, 0.3332, 0.5948], ["Si", 0.3341, 0.6634, 0.595], ["Si", 0.3337, 0.166, 0.5964], ["Si", 0.5004, 0.4984, 0.5955], ["Si", 0.6677, 0.8353, 0.5939], ["Si", 0.5007, 0.0001, 0.5958], ["Si", 0.6719, 0.3352, 0.5941], ["Si", 0.8351, 0.6658, 0.5931], ["Si", 0.8302, 0.1632, 0.5942], ["C", 0.1675, 0.6673, 0.582], ["C", 0.3327, 0.9992, 0.5825], ["C", 0.1681, 0.1666, 0.5816], ["C", 0.3347, 0.4987, 0.5812], ["C", 0.4992, 0.833, 0.5816], ["C", 0.5008, 0.3323, 0.5822], ["C", 0.6663, 0.6659, 0.5814], ["C", 0.8323, 0.0001, 0.58], ["C", 0.6656, 0.1655, 0.581], ["C", 0.8358, 0.5004, 0.5801], ["C", 0.0002, 0.8346, 0.5809], ["C", 0.9998, 0.3319, 0.5817], ["Si", 0.1668, 0.667, 0.5406], ["Si", 0.3332, 0.9998, 0.5409], ["Si", 0.1674, 0.1667, 0.5405], ["Si", 0.3337, 0.4996, 0.5403], ["Si", 0.4997, 0.8334, 0.5404], ["Si", 0.4997, 0.3328, 0.5407], ["Si", 0.6662, 0.6663, 0.5403], ["Si", 0.8331, 0.0, 0.5397], ["Si", 0.6661, 0.1661, 0.5402], ["Si", 0.8339, 0.4999, 0.5398], ["Si", 0.0004, 0.8337, 0.5401], ["Si", 0.9998, 0.3329, 0.5404], ["C", 0.1667, 0.5, 0.5266], ["C", 0.3333, 0.8333, 0.5266], ["C", 0.1667, 1.0, 0.5266], ["C", 0.3333, 0.3333, 0.5266], ["C", 0.5, 0.6667, 0.5266], ["C", 0.5, 0.1667, 0.5266], ["C", 0.6667, 0.5, 0.5266], ["C", 0.8333, 0.8333, 0.5266], ["C", 0.6667, 1.0, 0.5266], ["C", 0.8333, 0.3333, 0.5266], ["C", 0.0, 0.6667, 0.5266], ["C", 0.0, 0.1667, 0.5266], ["Si", 0.1667, 0.5, 0.4855], ["Si", 0.3333, 0.8333, 0.4855], ["Si", 0.1667, 1.0, 0.4855], ["Si", 0.3333, 0.3333, 0.4855], ["Si", 0.5, 0.6667, 0.4855], ["Si", 0.5, 0.1667, 0.4855], ["Si", 0.6667, 0.5, 0.4855], ["Si", 0.8333, 0.8333, 0.4855], ["Si", 0.6667, 1.0, 0.4855], ["Si", 0.8333, 0.3333, 0.4855], ["Si", 0.0, 0.6667, 0.4855], ["Si", 0.0, 0.1667, 0.4855], ["C", 0.1667, 0.6667, 0.4718], ["C", 0.3333, 0.0, 0.4718], ["C", 0.1667, 0.1667, 0.4718], ["C", 0.3333, 0.5, 0.4718], ["C", 0.5, 0.8333, 0.4718], ["C", 0.5, 0.3333, 0.4718], ["C", 0.6667, 0.6667, 0.4718], ["C", 0.8333, 0.0, 0.4718], ["C", 0.6667, 0.1667, 0.4718], ["C", 0.8333, 0.5, 0.4718], ["C", 0.0, 0.8333, 0.4718], ["C", 0.0, 0.3333, 0.4718], ["Si", 0.1667, 0.6667, 0.4308], ["Si", 0.3333, 0.0, 0.4308], ["Si", 0.1667, 0.1667, 0.4308], ["Si", 0.3333, 0.5, 0.4308], ["Si", 0.5, 0.8333, 0.4308], ["Si", 0.5, 0.3333, 0.4308], ["Si", 0.6667, 0.6667, 0.4308], ["Si", 0.8333, 0.0, 0.4308], ["Si", 0.6667, 0.1667, 0.4308], ["Si", 0.8333, 0.5, 0.4308], ["Si", 0.0, 0.8333, 0.4308], ["Si", 0.0, 0.3333, 0.4308], ["C", 1.0, 0.5, 0.4173], ["C", 0.1667, 0.8333, 0.4173], ["C", 0.0, 0.0, 0.4173], ["C", 0.1667, 0.3333, 0.4173], ["C", 0.3333, 0.6667, 0.4173], ["C", 0.3333, 0.1667, 0.4173], ["C", 0.5, 0.5, 0.4173], ["C", 0.6667, 0.8333, 0.4173], ["C", 0.5, 1.0, 0.4173], ["C", 0.6667, 0.3333, 0.4173], ["C", 0.8333, 0.6667, 0.4173], ["C", 0.8333, 0.1667, 0.4173], ["Si", 1.0, 0.5, 0.3762], ["Si", 0.1667, 0.8333, 0.3762], ["Si", 0.0, 0.0, 0.3762], ["Si", 0.1667, 0.3333, 0.3762], ["Si", 0.3333, 0.6667, 0.3762], ["Si", 0.3333, 0.1667, 0.3762], ["Si", 0.5, 0.5, 0.3762], ["Si", 0.6667, 0.8333, 0.3762], ["Si", 0.5, 1.0, 0.3762], ["Si", 0.6667, 0.3333, 0.3762], ["Si", 0.8333, 0.6667, 0.3762], ["Si", 0.8333, 0.1667, 0.3762], ["C", 0.1667, 0.6667, 0.3625], ["C", 0.3333, 0.0, 0.3625], ["C", 0.1667, 0.1667, 0.3625], ["C", 0.3333, 0.5, 0.3625], ["C", 0.5, 0.8333, 0.3625], ["C", 0.5, 0.3333, 0.3625], ["C", 0.6667, 0.6667, 0.3625], ["C", 0.8333, 0.0, 0.3625], ["C", 0.6667, 0.1667, 0.3625], ["C", 0.8333, 0.5, 0.3625], ["C", 0.0, 0.8333, 0.3625], ["C", 0.0, 0.3333, 0.3625], ["H", 0.1667, 0.6667, 0.3393], ["H", 0.3333, 0.0, 0.3393], ["H", 0.1667, 0.1667, 0.3393], ["H", 0.3333, 0.5, 0.3393], ["H", 0.5, 0.8333, 0.3393], ["H", 0.5, 0.3333, 0.3393], ["H", 0.6667, 0.6667, 0.3393], ["H", 0.8333, 0.0, 0.3393], ["H", 0.6667, 0.1667, 0.3393], ["H", 0.8333, 0.5, 0.3393], ["H", 0.0, 0.8333, 0.3393], ["H", 0.0, 0.3333, 0.3393], ["Si", 0.0014, 0.4978, 0.9995], ["Si", 0.1657, 0.8338, 0.9996], ["Si", 0.9992, 0.9994, 0.9982], ["Si", 0.1692, 0.3339, 0.9991], ["Si", 0.3356, 0.6666, 0.9988], ["Si", 0.332, 0.167, 0.9982], ["Si", 0.5071, 0.5047, 0.0005], ["Si", 0.6649, 0.8365, 0.9995], ["Si", 0.4937, 0.9998, 1.0], ["Si", 0.6645, 0.3313, 0.01], ["Si", 0.8349, 0.6674, 0.0001], ["Si", 0.8331, 0.1688, 0.9992], ["C", 0.1666, 0.6661, 0.0128], ["C", 0.3304, 0.0014, 0.0136], ["C", 0.1661, 0.1661, 0.0127], ["C", 0.3363, 0.5004, 0.0131], ["C", 0.4986, 0.8347, 0.0135], ["C", 0.4978, 0.3326, 0.0142], ["C", 0.6703, 0.6716, 0.0137], ["C", 0.8337, 0.0024, 0.0126], ["C", 0.6656, 0.1646, 0.0143], ["C", 0.834, 0.4993, 0.014], ["C", 0.9995, 0.8337, 0.0134], ["C", 0.0009, 0.3329, 0.0131], ["Si", 0.1672, 0.6664, 0.054], ["Si", 0.3319, 0.9995, 0.0543], ["Si", 0.166, 0.1657, 0.0538], ["Si", 0.3338, 0.5003, 0.0541], ["Si", 0.4991, 0.8329, 0.0542], ["Si", 0.4981, 0.3325, 0.0556], ["Si", 0.6674, 0.6685, 0.0545], ["Si", 0.8342, 0.0006, 0.0539], ["Si", 0.6665, 0.1652, 0.0557], ["Si", 0.8343, 0.5005, 0.0557], ["Si", 0.9999, 0.834, 0.0542], ["Si", 0.0009, 0.3329, 0.0542], ["C", 0.1667, 0.5, 0.0682], ["C", 0.3333, 0.8333, 0.0682], ["C", 0.1667, 1.0, 0.0682], ["C", 0.3333, 0.3333, 0.0682], ["C", 0.5, 0.6667, 0.0682], ["C", 0.5, 0.1667, 0.0682], ["C", 0.6667, 0.5, 0.0682], ["C", 0.8333, 0.8333, 0.0682], ["C", 0.6667, 1.0, 0.0682], ["C", 0.8333, 0.3333, 0.0682], ["C", 0.0, 0.6667, 0.0682], ["C", 0.0, 0.1667, 0.0682], ["Si", 0.1667, 0.5, 0.1093], ["Si", 0.3333, 0.8333, 0.1093], ["Si", 0.1667, 1.0, 0.1093], ["Si", 0.3333, 0.3333, 0.1093], ["Si", 0.5, 0.6667, 0.1093], ["Si", 0.5, 0.1667, 0.1093], ["Si", 0.6667, 0.5, 0.1093], ["Si", 0.8333, 0.8333, 0.1093], ["Si", 0.6667, 1.0, 0.1093], ["Si", 0.8333, 0.3333, 0.1093], ["Si", 0.0, 0.6667, 0.1093], ["Si", 0.0, 0.1667, 0.1093], ["C", 0.1667, 0.6667, 0.123], ["C", 0.3333, 0.0, 0.123], ["C", 0.1667, 0.1667, 0.123], ["C", 0.3333, 0.5, 0.123], ["C", 0.5, 0.8333, 0.123], ["C", 0.5, 0.3333, 0.123], ["C", 0.6667, 0.6667, 0.123], ["C", 0.8333, 0.0, 0.123], ["C", 0.6667, 0.1667, 0.123], ["C", 0.8333, 0.5, 0.123], ["C", 0.0, 0.8333, 0.123], ["C", 0.0, 0.3333, 0.123], ["Si", 0.1667, 0.6667, 0.164], ["Si", 0.3333, 0.0, 0.164], ["Si", 0.1667, 0.1667, 0.164], ["Si", 0.3333, 0.5, 0.164], ["Si", 0.5, 0.8333, 0.164], ["Si", 0.5, 0.3333, 0.164], ["Si", 0.6667, 0.6667, 0.164], ["Si", 0.8333, 0.0, 0.164], ["Si", 0.6667, 0.1667, 0.164], ["Si", 0.8333, 0.5, 0.164], ["Si", 0.0, 0.8333, 0.164], ["Si", 0.0, 0.3333, 0.164], ["C", 1.0, 0.5, 0.1775], ["C", 0.1667, 0.8333, 0.1775], ["C", 0.0, 0.0, 0.1775], ["C", 0.1667, 0.3333, 0.1775], ["C", 0.3333, 0.6667, 0.1775], ["C", 0.3333, 0.1667, 0.1775], ["C", 0.5, 0.5, 0.1775], ["C", 0.6667, 0.8333, 0.1775], ["C", 0.5, 1.0, 0.1775], ["C", 0.6667, 0.3333, 0.1775], ["C", 0.8333, 0.6667, 0.1775], ["C", 0.8333, 0.1667, 0.1775], ["Si", 1.0, 0.5, 0.2186], ["Si", 0.1667, 0.8333, 0.2186], ["Si", 0.0, 0.0, 0.2186], ["Si", 0.1667, 0.3333, 0.2186], ["Si", 0.3333, 0.6667, 0.2186], ["Si", 0.3333, 0.1667, 0.2186], ["Si", 0.5, 0.5, 0.2186], ["Si", 0.6667, 0.8333, 0.2186], ["Si", 0.5, 1.0, 0.2186], ["Si", 0.6667, 0.3333, 0.2186], ["Si", 0.8333, 0.6667, 0.2186], ["Si", 0.8333, 0.1667, 0.2186], ["C", 0.1667, 0.6667, 0.2323], ["C", 0.3333, 0.0, 0.2323], ["C", 0.1667, 0.1667, 0.2323], ["C", 0.3333, 0.5, 0.2323], ["C", 0.5, 0.8333, 0.2323], ["C", 0.5, 0.3333, 0.2323], ["C", 0.6667, 0.6667, 0.2323], ["C", 0.8333, 0.0, 0.2323], ["C", 0.6667, 0.1667, 0.2323], ["C", 0.8333, 0.5, 0.2323], ["C", 0.0, 0.8333, 0.2323], ["C", 0.0, 0.3333, 0.2323], ["H", 0.1667, 0.6667, 0.2555], ["H", 0.3333, 0.0, 0.2555], ["H", 0.1667, 0.1667, 0.2555], ["H", 0.3333, 0.5, 0.2555], ["H", 0.5, 0.8333, 0.2555], ["H", 0.5, 0.3333, 0.2555], ["H", 0.6667, 0.6667, 0.2555], ["H", 0.8333, 0.0, 0.2555], ["H", 0.6667, 0.1667, 0.2555], ["H", 0.8333, 0.5, 0.2555], ["H", 0.0, 0.8333, 0.2555], ["H", 0.0, 0.3333, 0.2555], ["La", 0.4522, 0.8893, 0.8018], ["O", 0.9874, 0.4897, 0.9641], ["La", 0.084, 0.8066, 0.863], ["O", 0.3369, 0.1809, 0.9629], ["O", 0.9978, 0.4977, 0.6304], ["O", 0.2619, 0.06, 0.8438], ["La", 0.5447, 0.746, 0.7342], ["O", 0.4342, 0.2606, 0.7193], ["O", 0.7575, 0.9735, 0.7183], ["O", 0.6709, 0.5391, 0.8082], ["O", 0.6792, 0.2025, 0.9061], ["O", 0.6831, 0.6387, 0.745], ["O", 0.599, 0.306, 0.8498], ["O", 0.2977, 0.7831, 0.842], ["O", 0.6497, 0.5279, 0.9079], ["La", 0.9879, 0.3121, 0.6613], ["O", 0.4019, 0.4399, 0.8609], ["O", 0.3464, 0.7853, 0.7519], ["O", 0.4834, 0.011, 0.6917], ["O", 0.3347, 0.1637, 0.6328], ["La", 0.1386, 0.0182, 0.796], ["O", 0.1713, 0.3359, 0.9636], ["O", 0.1729, 0.3372, 0.6304], ["O", 0.9978, 0.9917, 0.9625], ["O", 0.5036, 0.4994, 0.6316], ["Y", 0.6314, 0.5225, 0.8599], ["O", 0.9752, 0.2378, 0.8692], ["La", 0.3943, 0.6645, 0.8683], ["O", 0.8916, 0.814, 0.6807], ["O", 0.7857, 0.2571, 0.6934], ["La", 0.7782, 0.985, 0.8641], ["O", 0.6422, 0.7337, 0.8484], ["Y", 0.2262, 0.28, 0.7368], ["O", 0.9366, 0.5003, 0.9055], ["O", 0.8383, 0.6501, 0.965], ["O", 0.3772, 0.0425, 0.7835], ["La", 0.8728, 0.5424, 0.7899], ["Y", 0.6292, 0.9974, 0.9346], ["Y", 0.6864, 0.6827, 0.6563], ["O", 0.1485, 0.2418, 0.6893], ["O", 0.6331, 0.8564, 0.782], ["Y", 0.1755, 0.005, 0.9332], ["O", 0.988, 0.0056, 0.6292], ["O", 0.6863, 0.4971, 0.6829], ["O", 0.6732, 0.8419, 0.6293], ["O", 0.9162, 0.5762, 0.841], ["O", 0.5363, 0.8752, 0.8934], ["O", 0.8265, 0.0131, 0.9137], ["La", 0.79, 0.7792, 0.931], ["O", 0.2786, 0.264, 0.7872], ["O", 0.8208, 0.1534, 0.6299], ["La", 0.4655, 0.0553, 0.8725], ["O", 0.1537, 0.8328, 0.632], ["O", 0.1478, 0.5545, 0.6827], ["La", 0.9445, 0.6147, 0.667], ["O", 0.9855, 0.8636, 0.9002], ["La", 0.3363, 0.4829, 0.6685], ["La", 0.1481, 0.5745, 0.7317], ["O", 0.6242, 0.0478, 0.8378], ["La", 0.6784, 0.9902, 0.6684], ["Y", 0.6607, 0.442, 0.7284], ["La", 0.9991, 0.2436, 0.9263], ["La", 0.3782, 0.4195, 0.9297], ["La", 0.4973, 0.2823, 0.8023], ["O", 0.2583, 0.8941, 0.9022], ["La", 0.9281, 0.8141, 0.7293], ["O", 0.5336, 0.503, 0.9661], ["O", 0.3352, 0.6546, 0.6305], ["La", 0.8386, 0.354, 0.8657], ["O", 0.6624, 0.8432, 0.9641], ["O", 0.5269, 0.7317, 0.6816], ["O", 0.0395, 0.328, 0.7476], ["O", 0.2481, 0.5185, 0.9055], ["O", 0.9167, 0.5756, 0.7347], ["O", 0.1977, 0.1984, 0.9078], ["La", 0.3157, 0.8086, 0.6623], ["O", 0.495, 0.0165, 0.9655], ["Y", 0.7511, 0.7754, 0.8049], ["La", 0.5432, 0.2426, 0.6644], ["O", 0.3374, 0.6631, 0.9638], ["La", 0.1731, 0.6638, 0.9323], ["La", 0.342, 0.0049, 0.7315], ["La", 0.8032, 0.1845, 0.7394], ["O", 0.8379, 0.6619, 0.6284], ["O", 0.3365, 0.511, 0.7239], ["O", 0.9419, 0.9594, 0.8302], ["O", 0.8174, 0.1761, 0.9637], ["O", 0.1321, 0.0342, 0.7433], ["O", 0.5027, 0.0019, 0.6319], ["La", 0.1878, 0.2274, 0.859], ["O", 0.6909, 0.3211, 0.7673], ["O", 0.9452, 0.7809, 0.7834], ["La", 0.1241, 0.0285, 0.6646], ["O", 0.1559, 0.8342, 0.6987], ["La", 0.7557, 0.417, 0.9383], ["O", 0.1647, 0.8375, 0.9642], ["O", 0.6884, 0.3424, 0.6292]]}, "definitions": "The barrier for holes is the channel's valence edge less the insulator's, and that for electrons is the insulator's conduction edge less the channel's. By our own rule, the glass's valence edge passes over one filled level for every 20 anions, which in oxides usually puts it 0.2 to 0.7 eV under the highest, and with nitrogen can put it further. Its conduction edge passes over up to as many empty levels that are spread over fewer than ten atoms.", "notes_on_the_results": {"caveats": ["Half or more of this design's stacks partly crystallised, so its mean barriers aren't those of a wholly amorphous insulator."]}, "run_times": ["r²SCAN and HSE06 on the channel's crystal (8 atoms): 8 s on 16 vCPUs (Intel Xeon).", "melt, quench and vibrations of the glass with PET-MAD, 6 runs (90 atoms): 1,531 to 1,682 s each on 4 vCPUs (AMD EPYC).", "r²SCAN relaxation of the glass in the DFT code, 6 runs (90 atoms): 115 to 492 s each on 16 vCPUs (AMD EPYC).", "levels of the glass in the DFT code, once with HSE06 and twice with dielectric-dependent PBE0, 6 runs (90 atoms): 257 to 524 s each on 16 vCPUs (AMD EPYC, Intel Xeon).", "melt and quench of the insulator on the channel with PET-MAD, 10 runs (265 atoms): 1,105 to 1,538 s each on 16 vCPUs (AMD EPYC).", "r²SCAN relaxation of the stack in the DFT code, 10 runs (361 atoms): 191 to 703 s each on 16 vCPUs (AMD EPYC, Intel Xeon)."]}